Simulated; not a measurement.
{"material": "amorphous Al₅₃B₄₇ oxynitride with 15% N", "family": "silicate glasses and oxynitrides", "design": {"base": "Al", "second": "B", "second_percent": 47, "third": null, "third_percent": 0, "fourth": null, "fourth_percent": 0, "nitrogen": 15}, "nominal_atomic_percent": {"Al": 22.13, "B": 19.62, "N": 8.74, "O": 49.51}, "method": "One cell of this glass, which learned potentials quenched from the melt and DFT then relaxed. One cell's values scatter about the glass's. Springs kept the hot anions from pairing. So fast a quench leaves more disorder than a real glass has, and the composition may really crystallise or unmix. VASP then calculated the cells in r²SCAN+rVV10 at one k-point, without spin. A cell counts as relaxed if no force is over 0.15 eV/Å. A learned potential proposes how the ions follow a strain or a field, and directions in which it slides are pinned. That can leave one cell's modulus a fifth too high. The moduli are Voigt's averages, an upper bound. Neighbours are counted within 1.32 times the cation's usual distance to its three nearest anions, and their means are over the cations. The mean bond length averages each kind of bond's median. The formation energy is from the elements' crystals and molecules, whose runs had their own cutoff and k-meshes, with no correction. The electrons' responses are plain r²SCAN's. The spectrum is of independent electrons on a finer mesh, with the empty bands raised by HSE06's shift. Tauc's line is fitted where α is 30,000 to 200,000 per cm, and no gap is given where it ends well below the cells' lowest transitions. The index is at 633 nm, from ε∞ in a finite field, with that spectrum's dispersion.", "check_against_measurements": {"summary": "Against measurements on dense films and bulk glasses of oxides and oxynitrides, this method's mean error, and its root-mean-square error in a change, were: density 1% low and 5% (45 cases); Young's modulus 18% low and 21% (29 cases); index 1% high and 3% (34 cases); dielectric constant κ 3% low and 37% (76 cases); Tauc gap 13% low and 23% (31 cases, and 1 with no value). Over amorphous materials of all sorts, they were 1% high and 2% for 50 bond lengths, and 1% high and 13% for 53 coordination numbers. No formation energy or thermal conductivity was compared.", "properties": {"density": {"bar": "met", "least_change_taken_as_resolved": "12%"}, "Young's modulus": {"bar": "missed, with an error in a change of 21% (23% among films), against a bar of 11% and 64% for predicting no change", "least_change_taken_as_resolved": "26%"}, "refractive index": {"bar": "missed, with an error in a change of 4.1% among films, against a bar of 3.5% and 19% for predicting no change", "least_change_taken_as_resolved": "7%"}, "dielectric constant κ": {"bar": "missed, with an error in a change of 37% (45% among films), against a bar of 15% and 90% for predicting no change", "least_change_taken_as_resolved": "45%"}, "Tauc gap": {"bar": "missed, with an error in a change of 23%, against a bar of 9% and 39% for predicting no change", "least_change_taken_as_resolved": "26%"}, "mean bond length": {"bar": "missed, with an error in a change of 2.7% among films, against a bar of 2% and 22% for predicting no change", "least_change_taken_as_resolved": "4%"}, "mean coordination number": {"bar": "missed, with an error in a change of 13% (15% among films), against a bar of 10% and 69% for predicting no change", "least_change_taken_as_resolved": "17%"}}}, "atoms_in_the_cell": {"Al": 23, "B": 20, "N": 9, "O": 51}, "density_g_per_cm3": 2.459, "youngs_modulus_gpa": 85.408, "mean_coordination": 3.674, "mean_bond_length_angstrom": 1.646, "formation_energy_ev_per_atom": -2.566, "bulk_modulus_gpa": 75.028, "shear_modulus_gpa": 32.592, "failures": [], "structure_from_the_learned_potential": {"cubic_cell_side_angstrom": 10.68, "positions_angstrom": {"Al": [[5.912, 8.939, 10.543], [8.904, 10.495, 4.983], [3.391, 2.746, 0.586], [1.294, 5.006, 5.254], [3.164, 7.588, 5.998], [0.133, 2.527, 5.959], [4.153, 4.806, 2.46], [10.289, 7.739, 6.033], [9.902, 7.376, 0.832], [2.338, 0.867, 7.105], [1.362, 3.446, 2.944], [3.081, 5.277, 7.322], [1.323, 3.451, 8.608], [8.046, 2.02, 6.121], [1.261, 9.648, 4.854], [3.71, 7.381, 1.056], [10.166, 0.918, 8.422], [7.891, 8.288, 3.311], [4.979, 2.701, 6.319], [8.566, 3.263, 8.997], [7.423, 0.249, 2.123], [0.84, 1.67, 0.557], [6.563, 4.727, 6.967]], "B": [[3.425, 5.208, 10.042], [3.519, 0.913, 4.849], [6.748, 10.07, 7.052], [6.976, 5.744, 9.329], [1.481, 8.522, 2.193], [2.841, 10.195, 1.327], [6.123, 6.265, 1.01], [5.931, 1.534, 3.988], [9.259, 5.058, 5.94], [4.139, 5.008, 5.284], [7.51, 6.729, 5.416], [3.851, 7.525, 9.067], [6.912, 8.037, 8.386], [10.132, 8.602, 8.739], [5.523, 7.973, 4.6], [5.073, 0.562, 1.395], [1.676, 6.21, 2.548], [4.418, 0.353, 7.698], [8.92, 1.583, 0.255], [10.222, 4.874, 10.219]], "N": [[2.947, 5.843, 5.467], [4.69, 4.534, 6.614], [4.694, 1.573, 4.79], [10.279, 4.046, 9.202], [3.029, 6.285, 2.304], [3.513, 6.616, 10.11], [0.885, 1.823, 7.565], [2.349, 0.415, 5.257], [7.929, 5.542, 6.048]], "O": [[6.665, 2.933, 6.75], [3.976, 4.389, 0.292], [6.992, 5.908, 10.653], [2.799, 4.622, 8.95], [8.608, 7.77, 1.864], [10.229, 8.226, 10.06], [5.924, 1.069, 2.665], [10.136, 1.306, 10.188], [8.092, 2.525, 10.489], [1.952, 2.58, 10.181], [3.019, 3.316, 2.286], [5.747, 5.421, 1.942], [1.318, 9.398, 3.149], [7.306, 4.548, 8.694], [8.768, 1.898, 7.874], [3.507, 7.126, 7.737], [7.133, 1.856, 4.477], [10.379, 5.893, 5.628], [5.54, 7.571, 0.984], [5.753, 0.121, 7.659], [7.273, 8.633, 9.53], [1.51, 8.165, 5.797], [3.333, 10.246, 7.77], [9.929, 7.681, 7.732], [1.507, 4.374, 6.998], [10.116, 5.646, 0.526], [8.195, 10.046, 3.451], [6.586, 6.663, 8.358], [2.458, 8.779, 1.207], [1.97, 0.424, 0.97], [6.849, 8.715, 7.203], [0.777, 7.317, 2.063], [4.649, 1.581, 0.591], [6.228, 10.375, 0.852], [10.232, 9.426, 5.291], [4.332, 8.444, 5.06], [0.351, 2.618, 1.879], [6.151, 6.929, 5.314], [4.598, 4.485, 4.153], [4.084, 10.284, 1.815], [7.644, 0.044, 6.258], [3.983, 1.717, 7.441], [8.457, 7.619, 4.892], [8.794, 0.834, 1.339], [9.61, 1.369, 5.337], [9.458, 3.712, 6.118], [10.273, 9.911, 8.343], [4.535, 8.656, 9.444], [1.159, 3.247, 4.708], [6.159, 8.428, 3.509], [1.05, 5.225, 3.279]]}}, "structure_relaxed_by_dft": {"cubic_cell_side_angstrom": 10.63, "positions_angstrom": {"Al": [[5.926, 8.908, 10.495], [8.848, 10.459, 4.946], [3.371, 2.721, 0.576], [1.278, 4.993, 5.213], [3.127, 7.577, 5.989], [0.149, 2.515, 5.931], [4.145, 4.773, 2.43], [10.193, 7.697, 5.979], [9.862, 7.309, 0.842], [2.319, 0.837, 7.081], [1.343, 3.424, 2.922], [3.05, 5.265, 7.286], [1.311, 3.435, 8.566], [8.03, 2.058, 6.073], [1.235, 9.604, 4.82], [3.727, 7.367, 1.057], [10.113, 0.884, 8.37], [7.834, 8.247, 3.285], [4.947, 2.681, 6.309], [8.513, 3.221, 8.954], [7.401, 0.282, 2.12], [0.828, 1.656, 0.546], [6.511, 4.712, 6.954]], "B": [[3.398, 5.191, 10.005], [3.501, 0.91, 4.808], [6.722, 10.028, 7.011], [6.966, 5.71, 9.296], [1.481, 8.496, 2.157], [2.854, 10.17, 1.34], [6.141, 6.234, 1.021], [5.915, 1.575, 3.967], [9.193, 5.024, 5.902], [4.121, 4.992, 5.254], [7.445, 6.693, 5.392], [3.826, 7.507, 9.036], [6.902, 7.992, 8.333], [10.093, 8.521, 8.695], [5.465, 7.948, 4.582], [5.072, 0.589, 1.401], [1.686, 6.185, 2.526], [4.398, 0.328, 7.689], [8.884, 1.572, 0.266], [10.169, 4.824, 10.196]], "N": [[2.929, 5.83, 5.439], [4.654, 4.514, 6.595], [4.682, 1.569, 4.773], [10.213, 4.022, 9.155], [3.037, 6.275, 2.302], [3.491, 6.595, 10.075], [0.878, 1.81, 7.533], [2.326, 0.422, 5.225], [7.869, 5.511, 6.022]], "O": [[6.628, 2.919, 6.727], [3.949, 4.372, 0.311], [7.021, 5.884, 10.615], [2.777, 4.605, 8.91], [8.547, 7.705, 1.846], [10.211, 8.139, 10.014], [5.908, 1.129, 2.631], [10.086, 1.284, 10.125], [8.037, 2.502, 10.454], [1.938, 2.57, 10.124], [2.999, 3.281, 2.274], [5.749, 5.375, 1.934], [1.304, 9.369, 3.113], [7.27, 4.509, 8.66], [8.718, 1.86, 7.834], [3.483, 7.108, 7.708], [7.127, 1.9, 4.437], [10.31, 5.857, 5.578], [5.552, 7.54, 0.981], [5.734, 0.113, 7.653], [7.277, 8.596, 9.471], [1.472, 8.124, 5.769], [3.312, 10.161, 7.743], [9.837, 7.612, 7.684], [1.482, 4.354, 6.955], [10.072, 5.578, 0.572], [8.137, 9.995, 3.429], [6.552, 6.62, 8.32], [2.478, 8.758, 1.188], [1.986, 0.451, 0.978], [6.829, 8.67, 7.151], [0.778, 7.293, 2.022], [4.638, 1.572, 0.55], [6.228, 10.335, 0.857], [10.16, 9.379, 5.247], [4.291, 8.447, 5.058], [0.323, 2.618, 1.85], [6.083, 6.893, 5.295], [4.574, 4.456, 4.125], [4.085, 10.27, 1.865], [7.592, 0.059, 6.202], [3.95, 1.695, 7.427], [8.396, 7.583, 4.868], [8.799, 0.843, 1.372], [9.586, 1.36, 5.303], [9.387, 3.673, 6.073], [10.268, 9.832, 8.3], [4.529, 8.629, 9.43], [1.157, 3.232, 4.677], [6.104, 8.386, 3.485], [1.05, 5.204, 3.252]]}}, "run_times": ["melt and quench on the learned potential PET-MAD-S 1.6 (with VASP's single points, to correct its pressure), 6 runs (103 atoms): 4,595 to 6,765 s each on 4 vCPUs (AMD EPYC, Intel Xeon).", "r²SCAN+rVV10 relaxation in VASP, 6 runs (103 atoms): 263 to 413 s each on 16 vCPUs (AMD EPYC, Intel Xeon).", "r²SCAN response to a field in VASP, 4 runs (103 atoms): 659 to 1,118 s each on 16 vCPUs (AMD EPYC, Intel Xeon).", "r²SCAN+rVV10 force constants in VASP, 4 runs (103 atoms): 462 to 672 s each on 16 vCPUs (AMD EPYC, Intel Xeon).", "r²SCAN+rVV10 elastic constants in VASP, 6 runs (103 atoms): 606 to 1,034 s each on 16 vCPUs (AMD EPYC).", "HSE06 levels in VASP, 4 runs (103 atoms): 96 to 214 s each on 16 vCPUs (AMD EPYC).", "r²SCAN optical spectrum in VASP, 4 runs (103 atoms): 327 to 571 s each on 16 vCPUs (AMD EPYC, Intel Xeon)."]}